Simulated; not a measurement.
{"series": "Core levels after adsorption of WF6 on hydroxylated Al₂O₃", "what_changes": "its form and face", "about": "These values are gathered from the members' own records, and the series may have further members that aren't given here. A pair of members is compared in the methods that have both. The methods disagree on it if two put it in opposite orders, each by more than any stated margin, and it's otherwise too close to tell if one is within that margin. Signs are counted likewise. A percentage is null where the mean size is within the margin. Agreement between methods doesn't show that they're right.", "quantities": [{"quantity": "F 1s binding energy from the clean face's vacuum level, in eV", "methods_and_checks": ["Plane-wave PAW DFT in VASP 6.6.1, as the difference of total energies with and without a core hole, corrected on a surface for the hole's periodic images. Each functional takes the same structure, which r²SCAN+rVV10 in our DFT code relaxed, mostly from a learned potential's proposal. Each element's binding energies are tied to one measured line, so the functionals' agreement on their size shows little, and it's their changes between members that test them. The runs have a frozen core, and on our test molecules r²SCAN's 2p shifts of Al, Si, P and S were on average 6 to 7% larger than all-electron PySCF's, by up to 0.6 eV, and some metals' were off by as large a share or more. A small shift whose initial- and final-state parts nearly cancel can be off by a larger one. A member with unlike atoms of an element gives the sort that its note names. Unless the quantity names an element, that atom can be of another element from one member to the next, as the one that binds comes first. Outside metals each face has its own zero, its vacuum level, so a change of binding energy between faces includes that of their potentials, and spectra wouldn't show it as it stands. Members can differ in their site and coverage, and their own records have the known errors."], "members": [{"member": "hydroxylated α-Al₂O₃(0001), with 15.3 bridging OH per nm²", "note": "1s of F in WF6, bonded to W; the mean of 5 at 689.33 and 1 at 690.00 in r²SCAN; its own record has a doubt; its sort is unchecked against measurements. At least one line's energy was slow to settle, probably as electrons drifted into a level that the hole pulls down, so every functional's value may include some or all of that transfer. At least one line's values, but for PBEsol's, are from a second start, which stops sooner, with less transfer of electrons, and where a transfer is real the first may be the better.", "r²SCAN": 689.44, "HSE06": 689.5, "PBEsol": 689.41}, {"member": "amorphous Al₂O₃ with 7.2 OH per nm²", "note": "1s of F in WF6, bonded to W, and to Al of the surface; its sort is unchecked against measurements", "r²SCAN": 689.92, "HSE06": 689.84, "PBEsol": 689.85}], "agreement": {"margin": 0.1, "all methods": {"on_each_member's_sign": {"agree": 2, "disagree": 0}, "on_each_pair's_order": {"agree": 1, "disagree": 0}}, "HSE06 against r²SCAN": {"on_each_member's_sign": {"agree": 2, "disagree": 0}, "on_each_pair's_order": {"agree": 1, "disagree": 0}, "mean_difference": -0.01, "mean_absolute_difference_as_percent_of_the_mean_size": 0.0, "mean_absolute_difference_in_changes_between_members_as_percent_of_their_mean_size": 29.2}, "PBEsol against r²SCAN": {"on_each_member's_sign": {"agree": 2, "disagree": 0}, "on_each_pair's_order": {"agree": 1, "disagree": 0}, "mean_difference": -0.05, "mean_absolute_difference_as_percent_of_the_mean_size": 0.0, "mean_absolute_difference_in_changes_between_members_as_percent_of_their_mean_size": 8.3}}}, {"quantity": "shift from free WF6's F bonded to W, in eV", "methods_and_checks": ["Plane-wave PAW DFT in VASP 6.6.1, as the difference of total energies with and without a core hole, corrected on a surface for the hole's periodic images. Each functional takes the same structure, which r²SCAN+rVV10 in our DFT code relaxed, mostly from a learned potential's proposal. Each element's binding energies are tied to one measured line, so the functionals' agreement on their size shows little, and it's their changes between members that test them. The runs have a frozen core, and on our test molecules r²SCAN's 2p shifts of Al, Si, P and S were on average 6 to 7% larger than all-electron PySCF's, by up to 0.6 eV, and some metals' were off by as large a share or more. A small shift whose initial- and final-state parts nearly cancel can be off by a larger one. A member with unlike atoms of an element gives the sort that its note names. Unless the quantity names an element, that atom can be of another element from one member to the next, as the one that binds comes first. Outside metals each face has its own zero, its vacuum level, so a change of binding energy between faces includes that of their potentials, and spectra wouldn't show it as it stands. Members can differ in their site and coverage, and their own records have the known errors."], "members": [{"member": "hydroxylated α-Al₂O₃(0001), with 15.3 bridging OH per nm²", "note": "1s of F in WF6, bonded to W; the mean of 5 at -4.07 and 1 at -3.40 in r²SCAN; counted from free WF6's F bonded to W; its own record has a doubt; its sort is unchecked against measurements. At least one line's energy was slow to settle, probably as electrons drifted into a level that the hole pulls down, so every functional's value may include some or all of that transfer. At least one line's values, but for PBEsol's, are from a second start, which stops sooner, with less transfer of electrons, and where a transfer is real the first may be the better.", "r²SCAN": -3.95, "HSE06": -3.96, "PBEsol": -3.93}, {"member": "amorphous Al₂O₃ with 7.2 OH per nm²", "note": "1s of F in WF6, bonded to W, and to Al of the surface; counted from free WF6's F bonded to W; its sort is unchecked against measurements", "r²SCAN": -3.48, "HSE06": -3.62, "PBEsol": -3.49}], "agreement": {"margin": 0.1, "all methods": {"on_each_member's_sign": {"agree": 2, "disagree": 0}, "on_each_pair's_order": {"agree": 1, "disagree": 0}}, "HSE06 against r²SCAN": {"on_each_member's_sign": {"agree": 2, "disagree": 0}, "on_each_pair's_order": {"agree": 1, "disagree": 0}, "mean_difference": -0.075, "mean_absolute_difference_as_percent_of_the_mean_size": 2.0, "mean_absolute_difference_in_changes_between_members_as_percent_of_their_mean_size": 27.7}, "PBEsol against r²SCAN": {"on_each_member's_sign": {"agree": 2, "disagree": 0}, "on_each_pair's_order": {"agree": 1, "disagree": 0}, "mean_difference": 0.005, "mean_absolute_difference_as_percent_of_the_mean_size": 0.4, "mean_absolute_difference_in_changes_between_members_as_percent_of_their_mean_size": 6.4}}}, {"quantity": "shift from the substrate's own line, of a surface atom that the species has changed, in eV", "methods_and_checks": ["Plane-wave PAW DFT in VASP 6.6.1, as the difference of total energies with and without a core hole, corrected on a surface for the hole's periodic images. Each functional takes the same structure, which r²SCAN+rVV10 in our DFT code relaxed, mostly from a learned potential's proposal. Each element's binding energies are tied to one measured line, so the functionals' agreement on their size shows little, and it's their changes between members that test them. The runs have a frozen core, and on our test molecules r²SCAN's 2p shifts of Al, Si, P and S were on average 6 to 7% larger than all-electron PySCF's, by up to 0.6 eV, and some metals' were off by as large a share or more. A small shift whose initial- and final-state parts nearly cancel can be off by a larger one. A member with unlike atoms of an element gives the sort that its note names. Unless the quantity names an element, that atom can be of another element from one member to the next, as the one that binds comes first. Outside metals each face has its own zero, its vacuum level, so a change of binding energy between faces includes that of their potentials, and spectra wouldn't show it as it stands. Members can differ in their site and coverage, and their own records have the known errors."], "members": [{"member": "hydroxylated α-Al₂O₃(0001), with 15.3 bridging OH per nm²", "note": "1s of surface O bonded to H and Al, and to W of the species; its own record has a doubt; its sort is unchecked against measurements", "r²SCAN": 2.31, "HSE06": 2.41, "PBEsol": 2.16}, {"member": "amorphous Al₂O₃ with 7.2 OH per nm²", "note": "2p3/2 of surface Al bonded to 5 O, and to F of the species; its sort is unchecked against measurements", "r²SCAN": -0.3, "HSE06": -0.31, "PBEsol": -0.3}], "agreement": {"margin": 0.1, "all methods": {"on_each_member's_sign": {"agree": 2, "disagree": 0}, "on_each_pair's_order": {"agree": 1, "disagree": 0}}, "HSE06 against r²SCAN": {"on_each_member's_sign": {"agree": 2, "disagree": 0}, "on_each_pair's_order": {"agree": 1, "disagree": 0}, "mean_difference": 0.045, "mean_absolute_difference_as_percent_of_the_mean_size": 4.2, "mean_absolute_difference_in_changes_between_members_as_percent_of_their_mean_size": 4.2}, "PBEsol against r²SCAN": {"on_each_member's_sign": {"agree": 2, "disagree": 0}, "on_each_pair's_order": {"agree": 1, "disagree": 0}, "mean_difference": -0.075, "mean_absolute_difference_as_percent_of_the_mean_size": 5.7, "mean_absolute_difference_in_changes_between_members_as_percent_of_their_mean_size": 5.7}}}]}